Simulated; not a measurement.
{"title": "A matched pair for the selective deposition of HfO₂: Hf(MeCp)₂Me₂, with aniline as the inhibitor, on W(110) and on SiO₂", "precursor": "Hf(MeCp)₂Me₂ [dimethylbis(methylcyclopentadienyl)hafnium]", "inhibitor": "aniline", "co-reactant": "H₂O [water]", "series": ["Selective deposition: each precursor, after aniline, on two surfaces. The first is bare W(110), and the second is amorphous SiO₂ with 4.1 OH per nm²", "Selective deposition: Hf(MeCp)₂Me₂ [dimethylbis(methylcyclopentadienyl)hafnium], after each inhibitor, on two surfaces. The first is bare W(110), and the second is amorphous SiO₂ with 4.1 OH per nm²"], "method": "Plane-wave PAW DFT, on periodic slabs. Learned potentials quenched any glass and proposed the poses and paths, and r²SCAN+rVV10 refined the lowest, so it gives the structures, bond lengths and charges. The other functionals' energies are single points on those structures, with hybrids only where the slab has a gap. A lower pose or path may exist, and only a few sorts of first reaction were searched. On a layer those were up to three sorts at what is left of the surface, and one attack on the inhibitor.", "known_errors": "Such calculations failed our test of whether they predict a measured selectivity. A kinetic rule, which we fixed beforehand, turned their energies into a call of growth on one surface, on the other, or with no selectivity. It was right for 22 of 50 published cases (44%), where always saying “no selectivity” is right for 25. Of the 25 selective cases it got 6 and had 3 backwards, and it called 9 of the other 25 selective. Where all the functionals agreed it was right for 19 of 38. On 24 further cases it got 11, as does that same guess. This tests the slabs, the energies and that rule together, and says nothing of any one energy's accuracy. The simpler comparisons of rates that are given here weren't tested themselves, and neither they nor the methods' agreement should be read as a forecast of whether or where a film grows. Each surface is one small, ideal patch, which is taken to stay as it is. A rate is that of the most reactive site that was found, however scarce, so a face with few such sites can seem as reactive as one with many. Steps, grain boundaries, dirt, later reactions, the precursor's decomposition in the gas and the growth of nuclei are left out, so a ratio of first steps' rates isn't a film's selectivity. This method's transition states missed our check against measurements: r²SCAN+rVV10 put 18 of 19, mostly of small molecules on silicon and metals, lower against the gas than experiments do, and was off by 0.38 eV on average (76% of their mean size, or 3.7 decades in a rate at 250 °C), and rev-vdW-DF2 by 0.30 eV (59%). A second check judged r²SCAN+rVV10's mean errors by pass marks that we fixed beforehand. Its measurements are mostly of small molecules, and its desorptions mostly of weakly bound ones, near 200 K. The 55 free-energy barriers to desorption from metals were 22% off, mostly too high, which passes, but is no better than guessing one value for all (rev-vdW-DF2 was 30% off, mostly too low, and misses). Without Au and Ag r²SCAN+rVV10's error is 32%, which would miss. The 31 on bare oxides and graphite were 18% off, which passes (rev-vdW-DF2 was 29% off, and misses). The 20 prefactors of desorption were 1.5 decades off, mostly too high, which only just passes, but is no better than guessing one value for all. The 16 free-energy barriers to a first reaction on metals were 26% off, mostly too low, which misses (rev-vdW-DF2 was 26% off, mostly too low, and misses). The 14 free-energy barriers to a layer's decomposition on metals were 51% off, mostly too high, which misses, and is no better than guessing one value for all (rev-vdW-DF2 was 50% off, and misses). The worst was four times too high, in a perfect layer that left its fragments no free site, and 3 more layers gave no value. The 10 chances that a precursor reacts at a collision were 4.2 decades off, too high in 8, which misses, and is no better than guessing one value for all (rev-vdW-DF2 was 4.0 decades off, too high in 8, and misses). About half of those references are our estimates from the dose that saturates a face, whereas the calculation is for its best site. The 12 chances that H₂ or CH₄ reacts at a collision with a metal were 1.6 decades off, too high in 12, which passes (rev-vdW-DF2 was 1.0 decades off, too high in 10, and passes). The 43 full layers' densities were 27% off, which misses. On metals the outcome was right for 42 of 43 molecules that react on heating, and 18 of 27 that leave whole, which misses. Another 5 of its slowest cases hadn't ended. No rate was checked for a precursor of Mo, Ru or Hf, on a native oxide, or for any precursor on a layer. The SiO₂ slab isn't in its lowest form. The values here count from the slab as it was prepared, unless they say otherwise.", "definitions": "Energies are electronic ones, in eV, with no zero-point term. A binding energy, a top and a reaction energy count from the surface and the molecule apart, and are negative where they lie lower. A reaction's top is its highest saddle, or what stands in for one, and its products may lie higher still. Its barrier is that top above the whole molecule's bound state, as it's given. No barrier was searched between that state and the gas or a path's start, so the desorption barrier is taken as the binding's size. A reaction's values are those of the site where its path was followed, and its product may lie lower at another. A table of the fastest reaction's rates takes each method's own fastest at each temperature. But on a layer each reaction's way in from the gas was followed too, and gives the top where it's the harder step. A layer's loss counts from the intact layer, with any co-reactant apart. It's that of one of the better-held molecules, so a weaker one may go sooner, and the last ones later. A method that has no value for it is given r²SCAN+rVV10's in the fates. Those and the uptakes are a freshly dosed layer's, before any co-reactant. A star marks what is bound to the surface, and ·H a molecule or ligand that has taken up a hydrogen.", "rates": {"about": "Rates are by transition-state theory, from each named method's energies on r²SCAN+rVV10's structures, with a value for each temperature. The spread is the range of the methods' logarithms. rev-vdW-DF2 and optB88-vdW are close kin, so their agreement shows little. Gases are ideal, with their translation, rigid rotation, symmetry number and spin. Calculated vibrations are r²SCAN+rVV10's harmonic ones, of the whole molecule and of the surface's light atoms that it engages. A small imaginary one counts as real, and any under 50 cm⁻¹ is raised to that. Estimated vibrations come from a rule of ours, which turns a gas's rigid motions into soft vibrations and is fitted to calculated ones, so their prefactors are only typical ones. On 919 calculated states, most of them outside that fit, it misses the free energy's thermal part by 12% on average (about 13-fold in a rate at 280 °C), and by far more with bulky ligands, so it's shifted to match a like calculated state where there is one. For a bulky precursor that is bonded or reacting on an insulator's layer, that shift instead comes from fits of ours to how tightly its structure is held, made on about 4,000 calculated states. With each face left out in turn, they miss those states' thermal part by 5% on average (about threefold in a rate at 250 °C). They're less sure in the most crowded states, and at a top that is no saddle. On a conductor's layer the same fits are used, and are less sure, since they were made on insulators. They're corrected there by half of their mean miss on the clean face, for that precursor or else for others. Every site is taken to cover 0.2 nm², to match the calculated one, to ignore its neighbours and to trap each molecule that strikes it while it's empty. Desorption follows from that by detailed balance. “At once” marks a constant over kT/h, about 10¹³ s⁻¹, where this theory fails and no spread is given. A reaction's rate is how fast an unreacted site is converted for good, if that were its only reaction. A product can fall back until its by-product leaves, or until a further step uses it up, which is assumed to take a second. Only the time that a site spends unreacted is counted, so a rate can exceed that step's. A layer's group that leaves as a molecule counts as lost only once it's in the gas. An H atom that splits off an arriving molecule on a metal is assumed not to return. The rate includes the wait for a molecule, so it can't exceed the collisions, and methods that all reach that limit may still differ on the barrier. Tunnelling, other conformers and a weakly bound molecule's free gliding are left out, so the spread isn't the whole error. These are single steps on an ideal face, and not rates of growth.", "celsius": [150, 250, 350], "pressures_Pa": {"precursor": 10, "inhibitor": 100, "co-reactant": 100}}, "surfaces": {"W(110)": {"is": "bare W(110)", "work_function_eV": {"r²SCAN+rVV10": 4.99}}, "SiO₂": {"is": "amorphous SiO₂ with 4.1 OH per nm²", "note": "This is one patch of 1.5 nm² of one glass, whose sites differ from each other and from other patches'. It has strained small rings, and hollows about 5 Å deep.", "slab's_band_edges_from_the_vacuum_eV": {"r²SCAN+rVV10": {"highest_filled": -8.15, "lowest_empty": -1.93}, "HSE06-D3(BJ)": {"highest_filled": -9.09, "lowest_empty": -1.75}}}}, "inhibitor_on_the_clean_surfaces": {"W(110)": {"cell": "1.13 nm², 64 atoms before the gas, 3×3 k-points and 510 eV", "whole_molecule": {"shortest_distances_Å": {"its C to the face's W": 2.19, "its N to the face's W": 2.28}, "its_most_stretched_bond": "C–C, by 6%", "bader_charge_of_the_bound_molecule_e": -1.12, "binding_energy_eV": {"r²SCAN+rVV10": -3.68, "rev-vdW-DF2": -3.2, "optB88-vdW": -2.91, "spread": "0.77 eV (21%)"}, "vibrations": "calculated", "desorption": {"log10_prefactor_per_second_at_250_C": 19.5, "log10_rate_constant_per_second": {"r²SCAN+rVV10": [-24.6, -16.1, -10.4], "rev-vdW-DF2": [-18.8, -11.5, -6.5], "optB88-vdW": [-15.3, -8.7, -4.2], "spread": [9.3, 7.4, 6.2]}}}, "fastest_reaction_by_r²SCAN+rVV10_at_250_C": {"equation": "aniline → NHPh* + H*, by N–H scission", "doubts": ["Some of these results are doubtful; see the notes after them."], "sort": "scission of its N–H bond", "lengths_at_its_top_Å": {"N–H, parting": 1.38}, "bader_charge_of_the_gas's_atoms_at_its_end_e": -1.82, "barrier_eV": {"r²SCAN+rVV10": 0.92, "rev-vdW-DF2": 0.89, "optB88-vdW": 0.91, "spread": "0.03 eV (3%)"}, "reaction_energy_eV": {"r²SCAN+rVV10": -3.94, "rev-vdW-DF2": -3.4, "optB88-vdW": -3.14, "spread": "0.80 eV (20%)"}, "vibrations": "calculated", "log10_prefactor_per_second_at_250_C": 13.5, "notes_on_the_results": {"doubts": ["By r²SCAN+rVV10 at 250 °C its H could return within a second, so its rate holds only if that H is carried off.", "Its reaction energy is that of a lower form of the product, to which no way was calculated."]}}, "log10_rate_of_the_fastest_reaction_per_site_per_second": {"r²SCAN+rVV10": [4.4, 5.3, 5.3], "rev-vdW-DF2": [4.8, 5.3, 5.3], "optB88-vdW": [4.5, 5.3, 5.3], "spread": [0.4, 0.0, 0.0]}, "other_reactions": [{"equation": "aniline → C₆H₆N* + H*, by C–H scission", "r²SCAN+rVV10": {"reaction_energy_eV": -3.82}}]}, "SiO₂": {"cell": "1.45 nm², 101 atoms before the gas, 1×1 k-points and 540 eV", "whole_molecule": {"shortest_distances_Å": {"its N to the face's H": 1.73}, "bader_charge_of_the_bound_molecule_e": 0.11, "binding_energy_eV": {"r²SCAN+rVV10": -1.13, "rev-vdW-DF2": -1.03, "optB88-vdW": -1.3, "HSE06-D3(BJ)": -1.16, "ωB97M-V": -1.17, "spread": "0.27 eV (24%)"}, "vibrations": "calculated", "desorption": {"log10_prefactor_per_second_at_250_C": 17.4, "log10_rate_constant_per_second": {"r²SCAN+rVV10": [5.1, 7.5, 9.0], "rev-vdW-DF2": [6.3, 8.5, 9.9], "optB88-vdW": [3.1, 5.8, 7.7], "HSE06-D3(BJ)": [4.7, 7.2, 8.8], "ωB97M-V": [4.7, 7.1, 8.7], "spread": [3.2, 2.7, 2.2]}}}, "fastest_reaction_by_r²SCAN+rVV10_at_250_C": {"equation": "OH* + aniline → NHPh* + H₂O", "doubts": ["Some of these results are doubtful; see the notes after them."], "sort": "condensation of its N–H with the face's O–H group", "lengths_at_its_top_Å": {"N–H, parting": 1.34, "O–H, parting": 1.34, "Si–N, forming": 1.85, "H–O, forming": 1.18}, "barrier_eV": {"r²SCAN+rVV10": 1.66, "rev-vdW-DF2": 1.54, "optB88-vdW": 1.68, "HSE06-D3(BJ)": 1.67, "ωB97M-V": 1.8, "spread": "0.26 eV (16%)"}, "desorption_barrier_of_the_by_product_eV": {"r²SCAN+rVV10": 0.5, "rev-vdW-DF2": 0.38, "optB88-vdW": 0.46, "HSE06-D3(BJ)": 0.39, "ωB97M-V": 0.47, "spread": "0.12 eV (24%)"}, "vibrations": "calculated", "log10_prefactor_per_second_at_250_C": 11.8, "notes_on_the_results": {"doubts": ["An approximate top stands in for its transition state, so its rate is rough.", "Its top is a saddle that a separate search of ours found, and wasn't converged again here."]}}, "log10_rate_of_the_fastest_reaction_per_site_per_second": {"r²SCAN+rVV10": [-6.4, -4.9, -4.1], "rev-vdW-DF2": [-5.8, -4.7, -4.0], "optB88-vdW": [-6.5, -3.6, -3.0], "HSE06-D3(BJ)": [-6.5, -4.7, -4.0], "ωB97M-V": [-8.1, -5.9, -5.0], "spread": [2.3, 2.3, 2.0]}, "other_reactions": [{"equation": "aniline → NHPh* + H*, by N–H scission, opening one of the face's Si–O bonds", "r²SCAN+rVV10": {"reaction_energy_eV": -0.46}, "notes_on_the_results": {"doubts": ["At 250 °C its product mostly falls back."]}}]}}, "inhibitor_layers": {"W(110)": {"form": "a layer of C₆H₆N from aniline, held by N–W and C–W bonds (aniline → C₆H₆N* + ½ H₂)", "molecules_in_the_cell": 4, "molecules_per_nm2": 2.7, "height_Å": 3.5, "bonds_to_the_face": {"N–W": {"for_each_molecule": 2.0, "mean_Å": 2.21}, "C–W": {"for_each_molecule": 6.0, "mean_Å": 2.4}}, "share_of_the_face_hidden_from_above": 0.9, "widest_opening_from_above_Å": 1.9, "widest_opening_with_one_missing_Å": 4.2, "energy_of_adding_the_first_eV": {"r²SCAN+rVV10": -3.16, "rev-vdW-DF2": -2.84, "optB88-vdW": -2.62, "spread": "0.54 eV (17%)"}, "loss_by_H₂O": {"equation": "C₆H₆N* + H₂O → aniline + OH*", "doubts": ["Some of these results are doubtful; see the notes after them."], "note": "In r²SCAN+rVV10 its top is crossed far faster than this, and the rate is set by the escape of what leaves.", "vibrations": "calculated", "notes_on_the_results": {"doubts": ["The layer is crowded, in that its weakest molecule gains 1.6 eV less than a lone one in r²SCAN+rVV10. Any one molecule's loss can relieve that, so a fast loss may only thin the layer."]}}}, "SiO₂": {"form": "a layer of C₆H₆N from aniline, held by N–Si bonds, in place of some of the face's OH (aniline + OH* → C₆H₆N* + H₂O)", "molecules_in_the_cell": 5, "molecules_per_nm2": 3.4, "height_Å": 3.9, "bonds_to_the_face": {"N–Si": {"mean_Å": 1.7}}, "hydrogen_bonds": {"the face's O–H to its N": {"for_each_molecule": 0.2, "mean_Å": 1.78}, "its N–H to the face's O": {"for_each_molecule": 0.2, "mean_Å": 2.17}}, "share_of_the_face_hidden_from_above": 0.81, "widest_opening_from_above_Å": 3.2, "widest_opening_with_one_missing_Å": 4.3, "energy_of_adding_the_first_eV": {"r²SCAN+rVV10": 0.11, "rev-vdW-DF2": 0.12, "optB88-vdW": -0.07, "HSE06-D3(BJ)": -0.05, "ωB97M-V": 0.0, "spread": "0.19 eV (173%)"}, "notes_on_the_results": {"doubts": ["By r²SCAN+rVV10 this form wouldn't be taken up in 100 s at 100 Pa and then stay for a second, between 100 and 300 °C, so the layer may not form.", "At 200 °C, with the inhibitor at 100 Pa and what it gives off at 0.1 Pa, this layer's free energy is about 0.4 eV a cell above that of a layer of 1 molecule, by r²SCAN+rVV10 and a lone molecule's thermal terms. So it would fill only with more of the inhibitor, or less of that gas."]}}}, "precursor_on_a_full_layer": {"W(110)": {"cell": "1.48 nm², with 136 atoms in the slab and its layer, 2×2 k-points and a cutoff of 510 eV", "not_searched": ["The clean face's reaction Hf(MeCp)₂Me₂ → Hf(MeCp)₂Me* + Me* wasn't searched here."], "whole_molecule": {"shortest_distances_Å": {"its H to an inhibitor's H": 2.0}, "height_of_its_Hf_above_the_undisturbed_layer's_highest_heavy_atom_Å": 1.8, "bader_charge_of_the_bound_molecule_e": 0.0, "binding_energy_eV": {"r²SCAN+rVV10": -0.88, "rev-vdW-DF2": -0.75, "optB88-vdW": -1.03, "spread": "0.28 eV (32%)"}, "vibrations": "estimated", "desorption": {"log10_prefactor_per_second_at_250_C": 18.4, "log10_rate_constant_per_second": {"r²SCAN+rVV10": [9.2, 11.0, 12.1], "rev-vdW-DF2": [10.7, 12.2, "at once"], "optB88-vdW": [7.4, 9.5, 10.9], "spread": [3.3, 2.7, null]}}}, "fastest_reaction_by_r²SCAN+rVV10_at_250_C": {"equation": "[C₆H₆N]* + Hf(MeCp)₂Me₂ → Me* + [C₆H₆N]Hf(MeCp)₂Me*, where the inhibitor's group is in square brackets", "doubts": ["Some of these results are doubtful; see the notes after them."], "sort": "an attack at the N that anchors the inhibitor, with a ligand going to the face's W", "lengths_at_its_top_Å": {"Hf–C, parting": 4.42, "Hf–N, forming": 2.99}, "barrier_eV": {"r²SCAN+rVV10": 1.08, "rev-vdW-DF2": 1.16, "optB88-vdW": 1.28, "spread": "0.20 eV (19%)"}, "reaction_energy_eV": {"r²SCAN+rVV10": -1.07, "rev-vdW-DF2": -0.8, "optB88-vdW": -1.02, "spread": "0.27 eV (25%)"}, "vibrations": "estimated", "log10_prefactor_per_second_at_250_C": 11.4, "notes_on_the_results": {"doubts": ["By r²SCAN+rVV10 at 250 °C its product mostly falls back, so its rate rests on the assumed further step, and would be higher if that is quicker."]}}, "log10_rate_of_the_fastest_reaction_per_site_per_second": {"r²SCAN+rVV10": [-4.8, -5.1, -5.0], "rev-vdW-DF2": [-7.3, -7.6, -6.8], "optB88-vdW": [-5.5, -5.7, -5.5], "spread": [2.5, 2.5, 1.8]}, "other_reactions": [{"equation": "Hf(MeCp)₂Me₂ → C₁₄H₁₉Hf* + H*, by C–H scission", "r²SCAN+rVV10": {"reaction_energy_eV": -0.39}}]}, "SiO₂": "It wasn't calculated, since this layer isn't shown to stay at any of these temperatures, by any of the methods."}, "precursor_on_a_layer_with_one_molecule_missing": {"W(110)": {"cell": "1.48 nm², with 123 atoms in the slab and its layer, 2×2 k-points and a cutoff of 510 eV", "not_searched": ["No further reaction was searched, since in the learned potential the precursor reacts freely with the face itself."], "whole_molecule": {"shortest_distances_Å": {"its H to the face's W": 2.82}, "height_of_its_Hf_above_the_undisturbed_layer's_highest_heavy_atom_Å": 2.7, "bader_charge_of_the_bound_molecule_e": -0.06, "binding_energy_eV": {"r²SCAN+rVV10": -1.19, "rev-vdW-DF2": -1.01, "optB88-vdW": -1.27, "spread": "0.26 eV (22%)"}, "vibrations": "estimated", "desorption": {"log10_prefactor_per_second_at_250_C": 18.4, "log10_rate_constant_per_second": {"r²SCAN+rVV10": [5.5, 8.0, 9.6], "rev-vdW-DF2": [7.6, 9.7, 11.1], "optB88-vdW": [4.5, 7.2, 9.0], "spread": [3.1, 2.5, 2.1]}}}, "fastest_reaction_by_r²SCAN+rVV10_at_250_C": {"equation": "Hf(MeCp)₂Me₂ → C₁₄H₁₉Hf* + H*, by C–H scission", "doubts": ["Some of these results are doubtful; see the notes after them."], "sort": "scission of one of its C–H bonds", "lengths_at_its_top_Å": {"C–H, parting": 1.46}, "barrier_eV": {"r²SCAN+rVV10": 0.57, "rev-vdW-DF2": 0.6, "optB88-vdW": 0.75, "spread": "0.18 eV (32%)"}, "top_eV": {"r²SCAN+rVV10": -0.62, "rev-vdW-DF2": -0.41, "optB88-vdW": -0.52, "spread": "0.21 eV (34%)"}, "reaction_energy_eV": {"r²SCAN+rVV10": -1.73, "rev-vdW-DF2": -1.4, "optB88-vdW": -1.47, "spread": "0.33 eV (19%)"}, "vibrations": "estimated", "log10_prefactor_per_second_at_250_C": 12.1, "notes_on_the_results": {"doubts": ["By r²SCAN+rVV10 at 250 °C its H could return within a second, so its rate holds only if that H is carried off."]}}, "log10_rate_of_the_fastest_reaction_per_site_per_second": {"r²SCAN+rVV10": [4.1, 4.0, 3.7], "rev-vdW-DF2": [3.9, 3.0, 2.2], "optB88-vdW": [4.1, 3.8, 3.1], "spread": [0.2, 1.0, 1.5]}}, "SiO₂": "It wasn't calculated, since this layer isn't shown to stay at any of these temperatures, by any of the methods."}, "comparison": {"about": "These are calculated steps on ideal slabs, and no forecast of whether or where a film grows, even where the methods agree. A rule that we built on such steps called 22 of 50 published cases of selective deposition rightly (44%), where always saying “no selectivity” gets 25. What follows comes from the same states as the rates above. The precursor's uptake is how often an empty site gains it for at least a second. Where the bound molecule stays that long, every collision is assumed to count, less any that a calculated saddle before that state turns back. Otherwise it's the collisions times the chance of its likeliest reaction that leaves its central atom there. It has a range where a product can fall back or carry that atom off, or where the whole molecule, if it ignored its neighbours, would fill most sites but leaves within a second, as the further step that uses that state up takes a second or no time. Where r²SCAN+rVV10 has a by-product leave within that second, its calculated exit is the further step, and gives no range. By our own criterion the inhibitor stays where a lone molecule takes the layer's form within 100 s at 100 Pa, and then can't return to the gas within a second. A form that loses an H to a metal, or an acidic one to a bare metallic nitride's N or a metal's adsorbed O (whose hop to the metal is assumed), stays instead unless it's over 0.2 eV uphill in free energy, with that H adsorbed or gone as H₂ at 0.1 Pa, and always where we lack the H's energy. The layer is then taken to be complete, unless heat removes one of its molecules, or takes one over the top of a scission on a metal (other than a β hydrogen's), within a second, which may only thin it, and the precursor then has no rate. Nor has it where a form that wouldn't last crosses such a top, or loses one of two fragments other than H, sooner than it returns to the gas. Otherwise, where no form stays the surface is taken to be clean, though a few molecules may still break there, and where only another form does, whose layer wasn't calculated, the precursor has no rate. A layer is full by our own cut-off on what a further molecule gains, and a missing molecule's site is as it was before the inhibitor came. Further bonds, cross-links and reactions of a molecule's leftover ligands are left out, and only a few sorts of loss were searched. A form that has given off a by-product is assumed not to return, though on a hydroxylated oxide it might, by taking a neighbouring OH's proton.", "the_inhibitor's_fate": {"W(110)": {"note": "These leave out its decomposition, which has no calculated rate.", "r²SCAN+rVV10": ["stays unless it decomposes", "stays unless it decomposes", "stays unless it decomposes"], "rev-vdW-DF2": ["stays unless it decomposes", "stays unless it decomposes", "stays unless it decomposes"], "optB88-vdW": ["stays unless it decomposes", "stays unless it decomposes", "stays unless it decomposes"]}, "SiO₂": {"r²SCAN+rVV10": ["reacts too slowly to stay", "reacts too slowly to stay", "reacts too slowly to stay"], "rev-vdW-DF2": ["reacts too slowly to stay", "reacts too slowly to stay", "reacts too slowly to stay"], "optB88-vdW": ["reacts too slowly to stay", "reacts too slowly to stay", "reacts too slowly to stay"], "HSE06-D3(BJ)": ["reacts too slowly to stay", "reacts too slowly to stay", "reacts too slowly to stay"], "ωB97M-V": ["reacts too slowly to stay", "reacts too slowly to stay", "reacts too slowly to stay"]}}, "log10_of_the_precursor's_uptake_on_W(110)_over_that_on_SiO₂": {"without the inhibitor": {"r²SCAN+rVV10": [0.7, 1.7, 2.4], "rev-vdW-DF2": [1.4, 2.3, 2.9], "optB88-vdW": [0.0, 0.1, 0.4], "spread": [1.4, 2.2, 2.5]}}, "at_250_C": {"the inhibitor": "By r²SCAN+rVV10, on W(110) the inhibitor stays unless it decomposes, and on SiO₂ it reacts too slowly to stay. On W(110) no rate is given for the layer's loss by heat. On SiO₂ the inhibitor would react in about 10^4.9 s, so a longer dose or a slightly lower barrier would leave some of it. On SiO₂ the inhibitor's own barrier is rough, as its top is no saddle.", "without the inhibitor": "By r²SCAN+rVV10, on W(110) the precursor binds by 2.8 eV and stays, and is assumed to be taken up at every collision, which is an upper limit, as any barrier on its way in is left out. On W(110) its bound state already has a bond far longer than in the gas, and so is partly reacted. On SiO₂ the precursor is taken up by reacting (O–H* + Hf(MeCp)₂Me₂ → O–Hf(MeCp)₂Me* + CH₄), at about 10^2 s⁻¹. Its calculated uptake is at least tenfold faster on W(110) by r²SCAN+rVV10 and rev-vdW-DF2, but within tenfold on the two by optB88-vdW. It's over 1 s⁻¹ on both by all 3 methods."}}, "run_times": {"about": "Measured hours of all the calculations that this pair draws on, most of which other records share. A card is a GPU.", "programs": ["dft", "dft", "PET-MAD-S 1.6.0", "dft-python", "simple-dftd3 1.7"], "r²SCAN+rVV10": {"core_hours": 1571.43, "card_hours": 1.55}, "rev-vdW-DF2": {"core_hours": 134.19}, "optB88-vdW": {"core_hours": 151.32}, "HSE06-D3(BJ)": {"core_hours": 3.99, "card_hours": 0.14}, "ωB97M-V": {"core_hours": 12.46, "card_hours": 0.28}, "searches, and other runs": {"core_hours": 554.16, "card_hours": 0.29}}}